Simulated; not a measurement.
{"material": "amorphous Ge₂₆Sb₁₇Se₅₇", "nominal_atomic_percent": {"Ge": 26.0, "Sb": 17.0, "Se": 57.0}, "how_its_cells_were_made": "A learned potential (a NEP) cooled 6 melts of about 100 atoms (starting temperature 1200 K) at 0.7 K/ps, under 0.3 GPa, and another, PET-MAD, annealed them. VASP, in r²SCAN+rVV10 without spin, then relaxed each glass's atoms and volume at 0 K. The melts were cooled under a load, which was chosen to bring six trial glasses near their measured densities. So fast a quench leaves more disorder than a real glass has, and the composition may really crystallise or unmix.", "cell": "Number 5 of 6. One cell's values scatter about the glass's.", "atoms_in_the_cell": {"Ge": 25, "Sb": 16, "Se": 55}, "structure": {"method": "A learned potential's quench, last relaxed in r²SCAN+rVV10 by our DFT code.", "cubic_cell_side_angstrom": 14.132, "positions_angstrom": {"Ge": [[2.72, 8.84, 3.5], [7.61, 10.7, 0.26], [2.34, 10.04, 12.95], [9.97, 9.03, 9.88], [0.36, 6.91, 12.37], [12.66, 13.12, 6.46], [6.37, 13.42, 7.36], [4.95, 11.93, 1.25], [10.14, 1.48, 1.9], [3.71, 1.17, 11.58], [1.25, 10.68, 5.86], [13.35, 11.69, 3.12], [0.61, 4.15, 2.58], [11.8, 0.57, 9.61], [3.14, 7.58, 10.23], [5.1, 6.64, 4.64], [5.74, 3.46, 11.81], [9.07, 0.77, 13.15], [6.18, 2.79, 3.76], [9.95, 11.53, 0.57], [11.68, 6.23, 10.78], [0.77, 13.58, 11.14], [3.79, 0.72, 9.06], [9.43, 12.58, 7.32], [5.5, 5.14, 0.7]], "Sb": [[5.61, 7.54, 1.91], [12.94, 11.06, 13.82], [0.16, 7.72, 8.48], [10.98, 12.01, 9.62], [2.5, 2.85, 5.53], [5.77, 9.48, 11.39], [10.07, 5.97, 7.5], [4.71, 9.44, 6.75], [11.21, 7.89, 1.26], [11.91, 3.57, 4.56], [8.26, 6.66, 2.94], [8.15, 0.82, 10.45], [6.31, 0.09, 3.82], [3.38, 3.49, 0.39], [13.68, 0.75, 0.93], [5.73, 5.25, 6.86]], "Se": [[12.95, 8.33, 10.7], [6.73, 5.32, 12.77], [4.71, 0.16, 5.93], [7.09, 8.49, 13.53], [7.15, 3.71, 1.76], [6.02, 12.19, 13.27], [13.79, 11.47, 11.37], [0.42, 13.02, 4.99], [2.1, 9.44, 9.21], [12.34, 5.18, 8.74], [3.66, 3.85, 7.56], [1.83, 13.32, 9.09], [1.57, 5.87, 9.63], [6.67, 10.89, 2.5], [6.7, 2.92, 9.73], [6.67, 8.38, 5.47], [5.42, 7.5, 9.58], [12.94, 11.37, 8.02], [0.36, 8.95, 0.03], [3.11, 7.5, 5.95], [5.58, 1.5, 13.13], [12.5, 5.39, 12.79], [0.84, 12.65, 1.44], [5.46, 13.02, 9.48], [1.73, 5.47, 0.94], [12.64, 1.15, 7.4], [10.31, 8.49, 7.43], [7.87, 10.32, 10.17], [2.26, 14.02, 12.96], [12.0, 0.33, 2.84], [13.39, 1.24, 11.27], [8.35, 0.66, 7.42], [3.55, 10.92, 4.73], [9.53, 2.86, 3.68], [11.2, 5.99, 5.14], [10.76, 9.49, 13.25], [8.34, 0.07, 1.28], [4.3, 14.01, 2.21], [9.53, 9.0, 2.89], [10.66, 2.43, 13.94], [10.27, 2.31, 10.2], [12.46, 4.42, 2.16], [3.22, 10.32, 1.14], [9.39, 6.72, 10.7], [10.66, 12.61, 5.28], [4.04, 3.8, 3.64], [3.28, 3.73, 11.78], [9.52, 6.03, 0.76], [7.24, 3.5, 5.8], [7.43, 11.5, 6.46], [0.28, 9.44, 3.88], [10.3, 12.87, 12.62], [3.38, 7.73, 12.6], [1.27, 1.87, 2.55], [0.96, 4.9, 4.83]]}}, "density": {"method": "The volume that VASP's r²SCAN+rVV10 gave after the learned potential's quench.", "known_error": "It was about 4% under the measured density in 32 chalcogenide glasses and films.", "g_per_cm3": 4.77}, "thermal_conductivity": {"method": "Calculated by the harmonic theory of Allen and Feldman, in r²SCAN+rVV10 without spin, by our plane-wave PAW DFT code. That relaxed the cell's atoms again at its volume, to 0.003 eV/Å, and found its force constants by perturbation theory, at 300 eV and Γ. They were interpolated to 4×4×4 wavevectors, with the long-ranged forces of the Born charges. A mode's diffusivity sums its couplings to the others by the heat flux, and we gave that sum's delta function a Gaussian's standard deviation of 0.4 meV, which is four spacings of the lower half of the modes. The modes have Bose–Einstein statistics, and the structure is frozen at every temperature. Anharmonicity, the long free paths of sound waves, any electrons' heat and a film's interfaces are left out.", "known_error": "It usually reads low, and it failed its check on changes. For about 35 chalcogenide glasses and films at room temperature, it gave a median of about 0.75 of the measured value, and 0.6 to 1.15 for eight in ten. Most bulk selenides read about 0.7, as did Ge₂Sb₂Te₅, the best-measured film, while one laboratory's films and two Te-rich glasses mostly read high. It followed the changes among bulk Ge–Ga–Se glasses, but among like tellurides it did worse than assuming none. Other temperatures are unchecked, and many such glasses soften or crystallise below 600 K.", "at_300_k_w_per_m_k": 0.155, "along_x_y_and_z_at_300_k_w_per_m_k": [0.191, 0.123, 0.15], "by_temperature_w_per_m_k": {"100 K": 0.14, "150 K": 0.148, "200 K": 0.152, "250 K": 0.154, "300 K": 0.155, "400 K": 0.156, "500 K": 0.156, "600 K": 0.156}}, "dielectric_response": {"method": "Perturbation theory in r²SCAN+rVV10 by our DFT code, on one shifted k-point, with the ions' part from the harmonic modes at Γ. One soft mode can dominate that part in a cell.", "known_error": "These weren't checked against measurements, and defect levels in a quenched cell's gap can inflate them. In 99 chalcogenide cells the electronic constant was a median 6% above that of a method in VASP, and the static one 9%.", "electronic_dielectric_constant": 9.32, "static_dielectric_constant": 19.7, "mean_born_charges_e": {"Ge": 2.16, "Sb": 2.66, "Se": -1.76}}, "run_times": ["r²SCAN+rVV10 relaxation, perturbation theory with a field and Allen–Feldman sums in our DFT code (96 atoms): 823 s on 16 vCPUs (AMD EPYC)."]}